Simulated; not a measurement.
{"formula": "BiCdO2Cl", "space_group": "P2_1/m", "property": "formation and cohesive energy", "units": {"formation energy": "eV per atom", "cohesive energy": "eV per atom"}, "notes": ["The measured volume is a single paper's, mostly at room temperature, and other papers' can differ from it by 1 or 2%.", "These energies are for 0 K, without zero-point motion, and without spin–orbit coupling unless their method names it.", "The starting structure is a measured one from the Crystallography Open Database, with 10 atoms in the primitive cell.", "A method without structure_from relaxed the crystal itself. Its time sums all of its runs on this crystal, with any search of magnetic orders. A method with structure_from starts from that ground state, whose runs its time leaves out, and so does one with relaxed_again_from, which then relaxes the crystal by its own method. Runs on elements and free atoms, which many crystals share, are mostly left out too. Machines differ, so like runs' times can differ severalfold. K-points are counted before symmetry."], "caution": "Some of these results are doubtful; see the notes after them.", "calculated": {"the local density approximation": [{"method": "LDA", "program": "our DFT code", "notes": ["Its PAW files were made for PBE, and in tests two programs' LDA formation energies typically differed by 0.01 eV per atom, and by 0.02 in oxides."], "values": {"formation energy": -1.418}, "volume_above_measured_percent": -4.4, "vCPU_hours": 0.082, "longest_run": "Our DFT code, LDA relaxation (10 atoms, 48 k-points, 10 steps): 17 s on 4 vCPUs (Intel Xeon)"}], "GGAs": [{"method": "BLYP", "program": "our DFT code", "caution": "Some of these results are doubtful; see the notes after them.", "values": {"formation energy": -1.233}, "volume_above_measured_percent": 22.3, "vCPU_hours": 0.12, "longest_run": "Our DFT code, BLYP single point with band energies (10 atoms, 48 k-points, bands at 96 k-points): 26 s on 4 vCPUs (Intel Xeon)", "notes_on_the_results": {"notes": ["Its layers, chains or molecules are all but unbound in this functional, so its volume probably depends on where the relaxation stopped."]}}, {"method": "PBE", "program": "VASP 6.6.1", "values": {"formation energy": -1.204}, "volume_above_measured_percent": 12.2}, {"method": "PBE", "program": "our DFT code", "values": {"formation energy": -1.208}, "volume_above_measured_percent": 11.8, "vCPU_hours": 0.091, "longest_run": "Our DFT code, PBE relaxation (10 atoms, 48 k-points, 10 steps): 18 s on 4 vCPUs (Intel Xeon)"}, {"method": "PBEsol", "program": "our DFT code", "values": {"formation energy": -1.244}, "volume_above_measured_percent": 0.5, "vCPU_hours": 0.1, "longest_run": "Our DFT code, PBEsol single point with band energies (10 atoms, 48 k-points, bands at 121 k-points): 30 s on 4 vCPUs (AMD EPYC)"}, {"method": "PBEsol", "program": "VASP 6.6.1", "values": {"formation energy": -1.242}, "volume_above_measured_percent": 0.7}, {"method": "revPBE", "program": "our DFT code", "caution": "Some of these results are doubtful; see the notes after them.", "values": {"formation energy": -1.112}, "volume_above_measured_percent": 20.7, "vCPU_hours": 0.092, "longest_run": "Our DFT code, revPBE relaxation (10 atoms, 48 k-points, 11 steps): 19 s on 4 vCPUs (Intel Xeon)", "notes_on_the_results": {"notes": ["Its layers, chains or molecules are all but unbound in this functional, so its volume probably depends on where the relaxation stopped."]}}, {"method": "RPBE", "program": "our DFT code", "caution": "Some of these results are doubtful; see the notes after them.", "values": {"formation energy": -1.119}, "volume_above_measured_percent": 22.7, "vCPU_hours": 0.11, "longest_run": "Our DFT code, RPBE relaxation (10 atoms, 48 k-points, 11 steps): 19 s on 4 vCPUs (Intel Xeon)", "notes_on_the_results": {"notes": ["Its layers, chains or molecules are all but unbound in this functional, so its volume probably depends on where the relaxation stopped."]}}], "GGAs with dispersion forces": [{"method": "BEEF-vdW", "program": "VASP 6.6.1", "values": {"formation energy": -1.27}, "volume_above_measured_percent": 13.2}, {"method": "optB86b-vdW", "program": "VASP 6.6.1", "values": {"formation energy": -1.34}, "volume_above_measured_percent": 1.8}, {"method": "optB88-vdW", "program": "VASP 6.6.1", "values": {"formation energy": -1.385}, "volume_above_measured_percent": 3.6}, {"method": "PBE+D3", "program": "our DFT code", "values": {"formation energy": -1.265}, "volume_above_measured_percent": 2.2, "vCPU_hours": 0.088, "longest_run": "Our DFT code, PBE+D3 relaxation (10 atoms, 48 k-points, 8 steps): 16 s on 4 vCPUs (Intel Xeon)"}, {"method": "rev-vdW-DF2", "program": "VASP 6.6.1", "values": {"formation energy": -1.322}, "volume_above_measured_percent": 2.7}, {"method": "revPBE+D3", "program": "our DFT code", "values": {"formation energy": -1.218}, "volume_above_measured_percent": 1.5, "vCPU_hours": 0.096, "longest_run": "Our DFT code, revPBE+D3 relaxation (10 atoms, 48 k-points, 8 steps): 21 s on 4 vCPUs (Intel Xeon)"}, {"method": "rVV10", "program": "VASP 6.6.1", "values": {"formation energy": -1.362}, "volume_above_measured_percent": 5.1}, {"method": "vdW-DF-cx", "program": "VASP 6.6.1", "values": {"formation energy": -1.29}, "volume_above_measured_percent": 0.2}, {"method": "vdW-DF2", "program": "VASP 6.6.1", "values": {"formation energy": -1.394}, "volume_above_measured_percent": 14.2}, {"method": "vdW-DF3-opt2", "program": "VASP 6.6.1", "values": {"formation energy": -1.349}, "volume_above_measured_percent": 1.7}], "meta-GGAs": [{"method": "LAK", "program": "VASP 6.6.1", "values": {"formation energy": -1.473}, "volume_above_measured_percent": 6.6}, {"method": "MS2", "program": "VASP 6.6.1", "values": {"formation energy": -1.224}, "volume_above_measured_percent": 1.6}, {"method": "revTPSS", "program": "VASP 6.6.1", "notes": ["In our tests this functional took one or more elements, which it isn't run on, to energies that seem too low by over 0.1 eV per atom. A compound could do the same."], "values": {"formation energy": -1.223}, "volume_above_measured_percent": 2.0}, {"method": "r²SCAN", "program": "our DFT code", "values": {"formation energy": -1.383, "cohesive energy": 3.45}, "volume_above_measured_percent": 1.9, "vCPU_hours": 0.12, "longest_run": "Our DFT code, r²SCAN single point with band energies (10 atoms, 48 k-points, bands at 47 k-points): 17 s on 4 vCPUs (Intel Xeon)"}, {"method": "r²SCAN", "program": "VASP 6.6.1", "values": {"formation energy": -1.379, "cohesive energy": 3.42}, "volume_above_measured_percent": 2.0}, {"method": "r²SCAN", "program": "ABINIT 10.8.3", "notes": ["With this program's PAW files, the formation energies of some oxides, nitrides and fluorides lay 0.04 to 0.07 eV per atom from another program's in tests."], "values": {"formation energy": -1.375}, "volume_above_measured_percent": 2.0}, {"method": "r²SCAN+D3", "program": "our DFT code", "values": {"formation energy": -1.417}, "volume_above_measured_percent": -0.3, "vCPU_hours": 0.12, "longest_run": "Our DFT code, r²SCAN+D3 relaxation (10 atoms, 48 k-points, 8 steps): 30 s on 4 vCPUs (Intel Xeon)"}, {"method": "r²SCAN+D4", "program": "our DFT code", "values": {"formation energy": -1.426}, "volume_above_measured_percent": 0.2, "vCPU_hours": 0.16, "longest_run": "Our DFT code, r²SCAN+D4 relaxation (10 atoms, 48 k-points, 8 steps): 27 s on 4 vCPUs (Intel Xeon)"}, {"method": "r²SCAN+rVV10", "program": "our DFT code", "values": {"formation energy": -1.435, "cohesive energy": 3.61}, "volume_above_measured_percent": -0.7, "vCPU_hours": 0.2, "longest_run": "Our DFT code, r²SCAN+rVV10 single point with band energies (10 atoms, 48 k-points, bands at 121 k-points): 18 s on 16 vCPUs (Intel Xeon)"}, {"method": "SCAN", "program": "VASP 6.6.1", "values": {"formation energy": -1.291}, "volume_above_measured_percent": 1.2}, {"method": "r²SCAN+rVV10, corrected for spin–orbit coupling", "program": "our DFT code", "structure_from": "r²SCAN+rVV10", "spin_orbit_shift_from": {"formation energy": "r²SCAN+rVV10+SOC in our DFT code"}, "values": {"formation energy": -1.353}, "vCPU_hours": 0.04, "longest_run": "Our DFT code, r²SCAN+rVV10+SOC single point with band energies (10 atoms, 36 k-points, bands at 13 k-points): 9 s on 16 vCPUs (Intel Xeon)"}, {"method": "r²SCAN, corrected for spin–orbit coupling", "program": "our DFT code", "structure_from": "r²SCAN", "spin_orbit_shift_from": {"formation energy": "r²SCAN+SOC in our DFT code"}, "values": {"formation energy": -1.299}, "vCPU_hours": 0.076, "longest_run": "Our DFT code, r²SCAN+SOC single point with band energies (10 atoms, 36 k-points, with a search for the band edges over many further k-points): 11 s on 16 vCPUs (AMD EPYC)"}], "hybrid functionals": [{"method": "B3LYP", "program": "our DFT code", "caution": "Some of these results are doubtful; see the notes after them.", "values": {"formation energy": -1.279}, "volume_above_measured_percent": 15.7, "vCPU_hours": 0.55, "longest_run": "Our DFT code, B3LYP relaxation (10 atoms, 18 k-points, 9 steps): 42 s on 16 vCPUs (Intel Xeon)"}, {"method": "HSE06", "program": "our DFT code", "values": {"formation energy": -1.217}, "volume_above_measured_percent": 5.0, "vCPU_hours": 0.52, "longest_run": "Our DFT code, HSE06 relaxation (10 atoms, 18 k-points, 8 steps): 39 s on 16 vCPUs (AMD EPYC)"}, {"method": "HSE06", "program": "VASP 6.6.1", "values": {"formation energy": -1.214}, "volume_above_measured_percent": 5.0}, {"method": "HSE06+D3", "program": "our DFT code", "values": {"formation energy": -1.265}, "volume_above_measured_percent": -2.3, "vCPU_hours": 0.41, "longest_run": "Our DFT code, HSE06 single point with band energies (10 atoms, 45 k-points, bands at 5 k-points): 32 s on 16 vCPUs (Intel Xeon)"}, {"method": "HSEsol", "program": "our DFT code", "values": {"formation energy": -1.256}, "volume_above_measured_percent": -1.2, "vCPU_hours": 1.2, "longest_run": "Our DFT code, HSEsol relaxation (10 atoms, 18 k-points, 8 steps): 3.1 min on 16 vCPUs (Intel Xeon)"}, {"method": "PBE0", "program": "our DFT code", "values": {"formation energy": -1.232}, "volume_above_measured_percent": 4.3, "vCPU_hours": 0.4, "longest_run": "Our DFT code, PBE0 single point with band energies (10 atoms, 45 k-points, bands at 4 k-points): 33 s on 16 vCPUs (Intel Xeon)"}, {"method": "r²SCAN0", "program": "our DFT code", "values": {"formation energy": -1.354}, "volume_above_measured_percent": 0.2, "vCPU_hours": 0.39, "longest_run": "Our DFT code, r²SCAN0 relaxation (10 atoms, 18 k-points, 8 steps): 45 s on 16 vCPUs (Intel Xeon)"}, {"method": "r²SCANh", "program": "our DFT code", "values": {"formation energy": -1.371}, "volume_above_measured_percent": 1.3, "vCPU_hours": 0.28, "longest_run": "Our DFT code, r²SCANh relaxation (10 atoms, 18 k-points, 6 steps): 17 s on 16 vCPUs (AMD EPYC)"}, {"method": "HSE06, corrected for spin–orbit coupling", "program": "our DFT code", "structure_from": "HSE06", "spin_orbit_shift_from": {"formation energy": "r²SCAN+SOC in our DFT code"}, "values": {"formation energy": -1.132}, "vCPU_hours": 0.99, "longest_run": "Our DFT code, HSE06+SOC single point with band energies (10 atoms, 24 k-points, bands at 1 k-point): 3.5 min on 16 vCPUs (Intel Xeon)"}]}, "without_a_value": [{"methods": ["AM05 in VASP"], "why": "It ran, and gave no value of this that we count. Its report says: Elemental O couldn't be calculated in AM05, so there is no formation energy."}, {"methods": ["r²SCAN-L in VASP"], "why": "Our set-up doesn't run it."}, {"methods": ["OFR2 in VASP"], "why": "Our set-up doesn't run it."}], "notes_on_the_results": {"notes_on_several_methods": [{"methods": ["BLYP", "revPBE", "RPBE", "B3LYP"], "note": "Its relaxation moved far from the starting structure, so its bonding may differ from the real crystal's."}]}}